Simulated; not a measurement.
{"formula": "Sc6RuRh5", "space_group": "Cmmm", "property": "Mössbauer parameters", "of": {"nucleus": "99Ru"}, "method": {"name": "r²SCAN", "program": "dft", "known_error": "In our tests its isomer shifts missed 11 measured ones by 0.06 mm/s on average, of a range of 1.9."}, "notes": ["The parameters are for atoms at rest. Velocities are for the γ ray of 89.4 keV. The coupling is eQVzz, for the excited level's tabulated quadrupole moment Q of +231 mb (Stone, IAEA, INDC(NDS)-0833, 2021).", "The isomer shift is against Ru metal, from the density at the nucleus by a straight line that is fitted to the measured shifts of 11 sites. Four of those are complex ions, which we calculated in salts of our own choice. We haven't compared this nucleus's calculated couplings with measured ones."], "caution": "Some of these results are doubtful; see the notes after them.", "structure": {"cell": {"a": 4.531, "b": 13.587, "c": 6.419}, "sites": [["Sc", "4k", 0, 0, 0.2474], ["Sc", "8n", 0, 0.3346, 0.2485], ["Ru", "2b", 0.5, 0, 0], ["Rh", "2c", 0.5, 0, 0.5], ["Rh", "4i", 0, 0.1672, 0], ["Rh", "4j", 0, 0.1672, 0.5]], "relaxed_in": "r²SCAN", "starting_structure": "a calculated one from the Alexandria database"}, "values": {"sites": {"Ru": {"isomer_shift_mm_per_s": -0.15, "quadrupole_coupling_mm_per_s": -0.07, "Vzz_1e21_V_per_m2": -0.87, "asymmetry": 0.56, "Vzz_axis": "along c"}}}, "ground_state": {"method": "r²SCAN", "program": "dft", "energy_above_hull_meV_per_atom": 0, "magnetic_order": "none"}, "notes_on_the_results": {"notes": ["At Ru, a coarser mesh of k-points changes the quadrupole coupling by 0.01 mm/s.", "By Löwdin's projections, Ru's d orbitals hold 7.62 electrons, and dxy + dx²−y² − (dxz + dyz)/2 − dz² is −0.01, with z along the axis of Vzz. These counts move charge from anions to cations, so they compare only between sites with like neighbours, and to about 0.03 electron. A positive imbalance makes Vzz more positive, but uneven p orbitals, which aren't counted, often outweigh it."]}, "run_times": {"this_property": ["r²SCAN single point with electric field gradients (12 atoms, 960 k-points): 18 s on 16 vCPUs (AMD EPYC).", "r²SCAN single point with electric field gradients (12 atoms, 432 k-points): 30 s on 4 vCPUs (AMD EPYC).", "r²SCAN single point (12 atoms, 432 k-points): 45 s on 4 vCPUs (AMD EPYC).", "Together these used 9.8 vCPU-minutes."]}}